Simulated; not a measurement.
{"formula": "TlPbAs3S6", "space_group": "Fdd2", "property": "orbital make-up of the electronic states", "method": {"name": "r²SCAN, with Löwdin's projections of the states", "program": "our DFT code", "known_error": "In our tests on 61 crystals, our DFT code and VASP agreed within 0.05 eV on a centre and 1 point on a share nine times in ten, but another choice of orbitals often changes a share by 10 to 60% of itself, and typically moves a centre by 0.1 eV, or by 0.3 for an early metal's d and 0.7 for a metal's p."}, "notes": ["Our DFT code projects the states on free atoms' orbitals, made orthogonal by Löwdin's method, and our own script averages over energy, so counts and shares are approximate.", "A shell's centre is the mean energy of the middle 80% of its filled states, over all its element's atoms, and its marks are the means around their 10% and 90% points. Its count includes its share of the bonds, so a formally empty shell has one too.", "Energies are from the valence-band top, and states are counted down to −17 eV. A shell may have gaps between its marks, so its centre is a mean and needn't be a level. Weight in a distant band can pull a mark far out, and the centre too.", "The shares of the highest filled and the lowest empty state are means over any states that are degenerate with them. Those within 0.3 eV can differ, since a flatter band nearby can outweigh that state.", "The rest of the states lies in shells that aren't named, such as most elements' outer s, or in no orbital, as between the atoms.", "These states are calculated without spin–orbit coupling, which would split Pb 6p and Tl 6p.", "The remaining notes are on the crystal's structure and ground state.", "Without spin–orbit coupling, the gap in r²SCAN of a compound of Pb, Bi or Po can be far wider than the real one, as it is in PbTe and Bi₂Te₃.", "With spin–orbit coupling a gap in r²SCAN is usually too narrow, so it needn't be nearer the real one than the gap without."], "caution": "The crystal's structure or ground state is in some doubt; see the notes after the results.", "values": {"filled_shells": {"Tl 6s": {"electrons_per_atom": 1.9, "centre_eV": -4.07, "lower_mark_eV": -5.4, "upper_mark_eV": -1.1}, "Tl 6p": {"electrons_per_atom": 0.9, "centre_eV": null, "lower_mark_eV": null, "upper_mark_eV": -0.7}, "Pb 6s": {"electrons_per_atom": 1.9, "centre_eV": -6.67, "lower_mark_eV": -9.2, "upper_mark_eV": -1.3}, "Pb 6p": {"electrons_per_atom": 1.5, "centre_eV": null, "lower_mark_eV": null, "upper_mark_eV": -0.9}, "As 4s": {"electrons_per_atom": 1.8, "centre_eV": -10.12, "lower_mark_eV": -14.9, "upper_mark_eV": -2.1}, "As 4p": {"electrons_per_atom": 2.7, "centre_eV": null, "lower_mark_eV": null, "upper_mark_eV": -1.2}, "S 3p": {"electrons_per_atom": 4.5, "centre_eV": -2.3, "lower_mark_eV": -6.0, "upper_mark_eV": -0.4}}, "shares_within_0.3_eV_of_the_valence_band_top_percent": {"S 3p": 76, "As 4p": 8, "As 4s": 7, "Pb 6s": 3, "Pb 6p": 1, "Tl 6s": 1, "Tl 6p": 1, "the rest": 2}, "shares_within_0.3_eV_of_the_conduction_band_bottom_percent": {"As 4p": 33, "S 3p": 23, "Pb 6p": 17, "Tl 6p": 7, "As 4s": 6, "Pb 6s": 1, "the rest": 13}, "shares_of_the_highest_filled_state_percent": {"S 3p": 75, "As 4s": 7, "As 4p": 6, "Pb 6s": 6, "Pb 6p": 3, "Tl 6s": 1, "Tl 6p": 1, "the rest": 2}, "shares_of_the_lowest_empty_state_percent": {"As 4p": 29, "Pb 6p": 25, "S 3p": 22, "As 4s": 7, "Tl 6p": 4, "Pb 6s": 1, "the rest": 12}}, "structure": {"cell": {"a": 15.639, "b": 48.373, "c": 5.969}, "sites": [["Tl", "16b", 0.0439, 0.2173, 0], ["Pb", "16b", 0.0215, 0.1224, 0.063], ["As", "16b", 0.0113, 0.0333, 0.1688], ["As", "16b", 0.0504, 0.1671, 0.5677], ["As", "16b", 0.0957, 0.0756, 0.6033], ["S", "16b", 0.0019, 0.4595, 0.041], ["S", "16b", 0.0307, 0.3706, 0.0077], ["S", "16b", 0.0445, 0.2974, 0.9732], ["S", "16b", 0.1051, 0.4955, 0.6641], ["S", "16b", 0.1095, 0.3316, 0.5018], ["S", "16b", 0.1166, 0.4181, 0.5122]], "relaxed_in": "r²SCAN", "starting_structure": "a measured one from the Crystallography Open Database"}, "ground_state": {"method": "r²SCAN", "program": "our DFT code", "energy_above_hull_meV_per_atom": 0, "magnetic_order": "none"}, "notes_on_the_results": {"notes": ["Part of Tl 6p lies far down, among the s bands, which pull its lower mark down to −13.6 eV, and can pull its centre too, which comes out at −4.19 eV, so neither is given as a value.", "Part of Pb 6p lies far down, among the s bands, which pull its lower mark down to −12.3 eV, and can pull its centre too, which comes out at −3.60 eV, so neither is given as a value.", "Part of As 4p lies far down, among the s bands, which pull its lower mark down to −12.2 eV, and can pull its centre too, which comes out at −4.38 eV, so neither is given as a value.", "The remaining notes are on the crystal's structure and ground state.", "Its volume ends 5% larger than in the measured structure from which it began, which is beyond the usual error.", "The ground state's band edges weren't searched for again with spin–orbit coupling, so its gap with that may be too wide."]}, "run_times": {"this_property": ["Our DFT code, r²SCAN single point with density of states (44 atoms, 5×5×5 k-mesh, 10×10×10 k-mesh for the density of states): 18 min on 16 vCPUs (AMD EPYC)."]}}